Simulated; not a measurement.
{"formula": "Sr3Ti2O7", "space_group": "I4/mmm", "property": "orbital make-up of the electronic states", "method": {"name": "r²SCAN, with Löwdin's projections of the states", "program": "our DFT code", "known_error": "In our tests on 61 crystals, our DFT code and VASP agreed within 0.05 eV on a centre and 1 point on a share nine times in ten, but another choice of orbitals often changes a share by 10 to 60% of itself, and typically moves a centre by 0.1 eV, or by 0.3 for an early metal's d and 0.7 for a metal's p."}, "notes": ["Our DFT code projects the states on free atoms' orbitals, made orthogonal by Löwdin's method, and our own script averages over energy, so counts and shares are approximate.", "A shell's centre is the mean energy of the middle 80% of its filled states, over all its element's atoms, and its marks are the means around their 10% and 90% points. Its count includes its share of the bonds, so a formally empty shell has one too.", "What a shell has below the lowest energy that is counted, as in the 2s bands of N, O and F, is left out, so its count can be short.", "Energies are from the valence-band top, and states are counted down to −12 eV. A shell may have gaps between its marks, so its centre is a mean and needn't be a level. Weight in a distant band can pull a mark far out, and the centre too.", "The shares of the highest filled and the lowest empty state are means over any states that are degenerate with them. Those within 0.3 eV can differ, since a flatter band nearby can outweigh that state.", "The rest of the states lies in shells that aren't named, such as most elements' outer s, or in no orbital, as between the atoms. Most metals' empty p shells aren't projected on, so their neighbours' counts and shares take in part of that weight.", "The empty d shell of Sr is projected on for the shares, and not for the counts.", "The d shell of Sr is wide enough to take in part of the neighbours' states, so its weight in the filled states can be too high.", "The remaining notes are on the crystal's structure and ground state.", "The gap in r²SCAN is typically 20 to 30% too narrow, by our tests."], "structure": {"cell": {"a": 3.903, "c": 20.343}, "sites": [["Sr", "2a", 0, 0, 0], ["Sr", "4e", 0, 0, 0.1843], ["Ti", "4e", 0, 0, 0.4024], ["O", "2b", 0, 0, 0.5], ["O", "4e", 0, 0, 0.3065], ["O", "8g", 0, 0.5, 0.0961]], "relaxed_in": "r²SCAN", "starting_structure": "a measured one from the Crystallography Open Database"}, "values": {"filled_shells": {"Ti 3d": {"electrons_per_atom": 2.0, "centre_eV": -3.18, "lower_mark_eV": -4.2, "upper_mark_eV": -1.6}, "O 2p": {"electrons_per_atom": 5.1, "centre_eV": -2.02, "lower_mark_eV": -3.8, "upper_mark_eV": -0.5}}, "shares_within_0.3_eV_of_the_valence_band_top_percent": {"O 2p": 96, "Sr 4d": 3, "the rest": 1}, "shares_within_0.3_eV_of_the_conduction_band_bottom_percent": {"Ti 3d": 94, "O 2p": 3, "Sr 4d": 3}, "shares_of_the_highest_filled_state_percent": {"O 2p": 98, "Sr 4d": 1, "the rest": 1}, "shares_of_the_lowest_empty_state_percent": {"Ti 3d": 96, "Sr 4d": 4}}, "ground_state": {"method": "r²SCAN", "program": "our DFT code", "energy_above_hull_meV_per_atom": 0, "magnetic_order": "none"}, "run_times": {"this_property": ["Our DFT code, r²SCAN single point with density of states, 2 runs (12 atoms, 7×7×7 k-mesh, 15×15×15 k-mesh for the density of states): 13 to 21 s each on 16 vCPUs (AMD EPYC).", "Of these, the runs added for the analysis of the shells used 5.6 vCPU-minutes.", "Of these, the runs added for the analysis of the band edges used 3.5 vCPU-minutes."]}}